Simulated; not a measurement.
{"material": "amorphous Al₈₈Si₁₂ oxynitride with 16% N", "nominal_atomic_percent": {"Al": 36.0, "N": 9.45, "O": 49.64, "Si": 4.91}, "how_its_cells_were_made": "The learned potential PET-MAD-S 1.6 cooled 6 melts of about 100 atoms (starting temperature 3500 to 4000 K) at 78 to 88 K/ps, with its pressure corrected to DFT's, to 45% of their starting temperature, and then to 300 K in a few ps. VASP, in r²SCAN+rVV10 without spin, then relaxed each glass's atoms and volume at 0 K. Springs kept the hot anions from pairing. So fast a quench leaves more disorder than a real glass has, and the composition may really crystallise or unmix.", "cell": "Number 3 of 6. One cell's values scatter about the glass's.", "atoms_in_the_cell": {"Al": 35, "N": 9, "O": 49, "Si": 5}, "structure": {"method": "A learned potential's quench, last relaxed in r²SCAN+rVV10 by our DFT code.", "cubic_cell_side_angstrom": 10.215, "positions_angstrom": {"Al": [[9.8, 3.87, 5.46], [4.66, 8.77, 1.62], [1.02, 0.02, 8.02], [4.68, 3.02, 2.13], [0.56, 3.12, 8.61], [5.14, 6.48, 6.35], [7.61, 6.48, 4.78], [4.53, 5.95, 0.79], [6.63, 3.03, 8.73], [0.93, 8.8, 3.87], [2.32, 8.26, 9.9], [3.96, 9.51, 7.16], [7.74, 2.34, 1.29], [7.66, 5.44, 0.3], [4.02, 0.32, 4.07], [4.29, 6.1, 3.69], [9.62, 8.56, 6.03], [8.05, 4.77, 7.28], [6.33, 0.01, 8.91], [6.79, 0.38, 2.75], [6.51, 9.42, 5.82], [7.36, 7.47, 7.51], [1.41, 0.63, 5.34], [7.12, 1.89, 5.95], [3.07, 6.61, 8.24], [9.0, 1.01, 4.2], [3.77, 1.86, 9.08], [6.99, 8.03, 0.43], [9.37, 8.16, 9.28], [3.58, 3.97, 7.57], [9.09, 1.19, 9.42], [10.13, 4.03, 0.96], [9.19, 9.75, 1.68], [0.36, 5.96, 8.49], [1.78, 2.19, 3.08]], "N": [[8.62, 7.04, 0.53], [3.6, 2.09, 3.48], [0.98, 4.95, 4.68], [0.05, 8.42, 2.37], [10.09, 9.95, 4.94], [7.29, 1.56, 9.71], [1.73, 5.84, 7.31], [8.63, 1.14, 2.4], [7.87, 8.07, 5.83]], "O": [[4.77, 4.31, 3.6], [1.35, 0.91, 1.95], [9.86, 4.0, 7.3], [2.96, 9.12, 1.18], [4.7, 9.91, 5.55], [3.37, 6.52, 5.28], [0.81, 7.45, 9.52], [6.68, 5.93, 7.1], [4.87, 3.1, 8.54], [9.44, 9.81, 10.14], [3.0, 8.36, 8.15], [8.48, 5.1, 5.51], [6.16, 6.39, 0.23], [4.72, 7.11, 2.2], [7.48, 8.62, 8.9], [5.1, 9.89, 2.86], [8.69, 2.43, 5.17], [0.16, 5.68, 2.01], [2.39, 9.84, 4.14], [7.19, 3.18, 7.11], [5.64, 2.28, 5.11], [9.99, 2.47, 0.03], [3.49, 3.59, 5.9], [2.28, 0.27, 6.82], [7.44, 9.16, 1.8], [0.54, 4.67, 9.65], [0.98, 2.16, 4.63], [3.53, 1.55, 0.59], [0.88, 7.58, 5.27], [10.2, 1.43, 8.04], [5.54, 9.1, 0.13], [5.79, 6.47, 4.69], [2.71, 5.84, 2.8], [2.38, 2.87, 8.43], [7.24, 0.33, 4.53], [6.17, 2.05, 2.09], [10.06, 8.98, 7.69], [7.61, 4.46, 9.09], [5.47, 8.18, 7.04], [6.91, 0.42, 7.11], [4.55, 4.23, 0.94], [8.31, 4.06, 1.32], [4.32, 5.57, 7.67], [1.21, 3.62, 2.24], [3.28, 6.7, 10.01], [1.81, 10.14, 9.6], [4.58, 0.42, 8.41], [8.97, 6.62, 8.06], [8.25, 6.63, 3.19]], "Si": [[2.38, 0.43, 0.85], [1.33, 5.1, 3.05], [1.75, 6.16, 5.65], [9.35, 7.02, 2.09], [4.38, 3.12, 4.67]]}}, "density": {"method": "The volume that VASP's r²SCAN+rVV10 gave after the learned potential's quench.", "known_error": "It was 4% from the measured density (root mean square) in 45 oxide glasses and dense films.", "g_per_cm3": 3.11}, "thermal_conductivity": {"method": "Calculated by the harmonic theory of Allen and Feldman, in r²SCAN+rVV10 without spin, by our plane-wave PAW DFT code. That relaxed the cell's atoms again at its volume, to 0.003 eV/Å, and found its force constants by perturbation theory, at 500 eV and Γ. They were interpolated to 4×4×4 wavevectors, with the long-ranged forces of the Born charges. A mode's diffusivity sums its couplings to the others by the heat flux, and we gave that sum's delta function a Gaussian's standard deviation of 1.6 meV, which is four spacings of the lower half of the modes. The modes have Bose–Einstein statistics, and the structure is frozen at every temperature. Anharmonicity, the long free paths of sound waves, any electrons' heat and a film's interfaces are left out.", "known_error": "It usually reads low, and it failed its check on films. For about 55 bulk oxide glasses at room temperature, it gave a median 0.8 of the measured value, and 0.65 to 1.1 for eight in ten. About a quarter of those were measured as diffusivities, which we multiplied by our own heat capacities. For 19 oxide and nitride films the median was 0.8 too, but that range was 0.5 to 1.6, and it predicted the changes between one laboratory's films no better than assuming none. In–Zn and In–Ga–Zn oxides read 0.45 to 0.75, and no oxide of Hf or Zr could be checked. Other temperatures are nearly unchecked, and the cold values can be much lower still, as Si₃N₄'s was at 100 K.", "cautions": ["Some of these results are doubtful; see the notes after them."], "at_300_k_w_per_m_k": 1.46, "along_x_y_and_z_at_300_k_w_per_m_k": [1.49, 1.52, 1.37], "by_temperature_w_per_m_k": {"100 K": 0.551, "150 K": 0.877, "200 K": 1.13, "250 K": 1.32, "300 K": 1.46, "400 K": 1.64, "500 K": 1.74, "600 K": 1.81}, "notes_on_the_results": {"cautions": ["In this cell, halving or doubling the Gaussian changes the value at 100 K by 10%."]}}, "dielectric_response": {"method": "Perturbation theory in r²SCAN+rVV10 by our DFT code, on a shifted 2×2×2 mesh, with the ions' part from the harmonic modes at Γ. One soft mode can dominate that part in a cell.", "known_error": "These weren't themselves checked against measurements. In 356 oxide cells both constants were a median 2% above those of a method in VASP, whose static constant erred by about 25% against measured oxides. That one was 1.6 to 1.8 times too high for five of nine films with much La or Zr, and only 0.4 to 0.6 of the four highest measured constants, those of Nb₂O₅, SrTa₂O₆, LaLuO₃ and a bismuth borate.", "electronic_dielectric_constant": 2.98, "static_dielectric_constant": 8.56, "mean_born_charges_e": {"Al": 2.76, "N": -2.16, "O": -1.89, "Si": 3.07}}, "run_times": ["r²SCAN+rVV10 relaxation, perturbation theory with a field and Allen–Feldman sums in our DFT code (98 atoms): 401 s on 16 vCPUs (AMD EPYC)."]}